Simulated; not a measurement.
{"formula": "Cs4Ga2Se5", "space_group": "P-1", "property": "Bader charges", "method": {"name": "r²SCAN+rVV10, with Bader's analysis of the density", "program": "our DFT code", "known_error": "In our tests on over 100 crystals, our DFT code's and VASP's mean charges of an element differed by 0.01 e in the median, and by about 0.3 e at most, in perchlorates, where our DFT code's match a calculation with all the electrons."}, "notes": ["Sites are numbered by element in the order of the structure's list, and are given only where an element's atoms differ by 0.05 e or more.", "A Bader charge is not an oxidation state: in a salt it's usually smaller, and in an alloy it also counts how the atoms share the space.", "Our own script averages the atoms' charges, and gives any maximum of the density on a bond between two like atoms of a non-metal or metalloid to those atoms.", "The remaining notes are on the crystal's structure and ground state.", "The gap in r²SCAN+rVV10 is typically 20 to 30% too narrow, by our tests."], "structure": {"cell": {"a": 7.726, "b": 9.436, "c": 11.179, "alpha": 75.84, "beta": 87.34, "gamma": 80.62}, "sites": [["Cs", "2i", 0.0375, 0.1155, 0.2459], ["Cs", "2i", 0.2127, 0.5763, 0.3683], ["Cs", "2i", 0.4194, 0.8249, 0.5885], ["Cs", "2i", 0.4176, 0.7918, 0.9981], ["Ga", "2i", 0.0947, 0.4127, 0.9015], ["Ga", "2i", 0.2723, 0.2186, 0.7088], ["Se", "2i", 0.092, 0.1602, 0.9003], ["Se", "2i", 0.1382, 0.1922, 0.5315], ["Se", "2i", 0.2034, 0.4543, 0.0885], ["Se", "2i", 0.2687, 0.4837, 0.7191], ["Se", "2i", 0.4422, 0.9166, 0.2623]], "relaxed_in": "r²SCAN+rVV10", "starting_structure": "a measured one from the Crystallography Open Database"}, "values": {"mean_charges_e": {"Cs": 0.79, "Ga": 1.05, "Se": -1.05}, "charges_of_unlike_sites_e": {"Se1": -0.98, "Se2": -1.13, "Se3": -0.98, "Se4": -1.02, "Se5": -1.14}, "mean_basin_volumes_Å3": {"Cs": 39.3, "Ga": 14.5, "Se": 40.7}}, "ground_state": {"method": "r²SCAN+rVV10", "program": "our DFT code", "energy_above_hull_meV_per_atom": 3, "magnetic_order": "none"}, "run_times": {"this_property": ["Our DFT code, r²SCAN+rVV10 single point with Bader charges (22 atoms, 60 k-points): 50 s on 16 vCPUs (AMD EPYC)."]}}